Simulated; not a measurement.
{"formula": "Mg6Pd5Sn", "space_group": "Immm", "property": "plasma frequency and Fermi velocity", "method": {"name": "r²SCAN", "program": "The DFT code and BoltzTraP2 26.3.1", "known_error": "In our tests on 28 metals, its plasma frequencies missed the measured ones by 13% in the median and were mostly too high, most of all in the magnets Fe and FeSn, at 1.7 and 2.6 times the measured."}, "notes": ["BoltzTraP2 interpolated the bands from 8736 irreducible k-points. The sums over the Fermi surface are at 300 K, without spin–orbit coupling. The plasma frequency is Drude's, unscreened. All electrons are taken to have one mean free path λ, which isn't calculated. Correlations that make electrons heavier are left out."], "values": {"plasma_frequency_eV": 6.14, "rms_fermi_velocity_1e5_m_per_s": 8.61, "resistivity_times_mean_free_path_1e-16_ohm_m2": 11.6, "lowest_plasma_frequency_eV": 5.61, "highest_plasma_frequency_eV": 6.54, "resistivity_times_mean_free_path_along_best_axis_1e-16_ohm_m2": 10.5, "resistivity_times_mean_free_path_along_worst_axis_1e-16_ohm_m2": 13.9}, "structure": {"cell": {"a": 4.489, "b": 6.624, "c": 13.486}, "sites": [["Mg", "4g", 0, 0.2239, 0], ["Mg", "8l", 0, 0.2638, 0.3256], ["Pd", "2b", 0, 0.5, 0.5], ["Pd", "4i", 0, 0, 0.1686], ["Pd", "4j", 0.5, 0, 0.3412], ["Sn", "2c", 0.5, 0.5, 0]], "relaxed_in": "r²SCAN", "starting_structure": "a calculated one from the Alexandria database"}, "ground_state": {"method": "r²SCAN", "program": "dft", "energy_above_hull_meV_per_atom": 32, "magnetic_order": "none"}, "notes_on_the_results": {"notes": ["The plasma frequency is 6.54 eV along b, 6.23 along a and 5.61 along c, with a root mean square of 6.14. On their own k-mesh, these sums have 0.32 states per eV and atom at the Fermi level.", "The resistivity times λ is 10.5 × 10⁻¹⁶ Ω m² along b, 11.0 along a and 13.9 along c, with a harmonic mean of 11.6."]}, "run_times": {"this_property": ["r²SCAN single point with band energies, 20 runs (12 atoms, 240 k-points): from 11 s (bands at 77 k-points) to 35 s (bands at 1,037 k-points) on 16 vCPUs (AMD EPYC), summing to 8.3 min.", "BoltzTraP2, band interpolation and Boltzmann transport, 5 runs (12 atoms, 6 bands): from 10 s (454 irreducible k-points) to 75 s (3,112 irreducible k-points) on 4 vCPUs (AMD EPYC), summing to 2.0 min.", "BoltzTraP2, band interpolation and Boltzmann transport (12 atoms, 6 bands, 8,736 irreducible k-points): 4.3 min on 32 vCPUs (AMD EPYC).", "Together these used 4.6 vCPU-hours."]}}